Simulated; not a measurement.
{"formula": "Sr3Zn2As4", "space_group": "C2/m", "property": "relaxed structure and formation energy", "method": {"name": "r²SCAN+rVV10", "program": "dft", "known_error": "On compounds with a large volume per atom in our tests, it missed measured formation enthalpies by 0.06 eV per atom and volumes by 1.7% on average. Its competing phases and elements may have used any of our builds. Put on one zero, their energies agreed within 0.13 meV per atom in nine of ten, but about one magnetic run in fifty ended in another state."}, "notes": ["A learned potential took the relaxation's first steps, and DFT finished it. No distortion of lower symmetry was looked for, except any that an order of spins or orbitals brings, so the crystal may be unstable against one.", "The hull is built from a list of measured and predicted phases of these elements, in the same method. Most of those were relaxed by a learned potential and then loosely by DFT, which in a few left the potential's cell as it was.", "A label such as Sr1 counts that element's sites, in the structure's order.", "Our list of phases has no other structure of this formula, so none was compared."], "caution": "Some of these results are doubtful; see the notes after them.", "values": {"formation_energy_eV_per_atom": -1.036, "energy_above_hull_meV_per_atom": 0, "cohesive_energy_eV_per_atom": 3.42, "band_gap_eV": 0.0, "states_at_fermi_level_per_eV_per_atom": 0.1, "unenhanced_sommerfeld_coefficient_mJ_per_K2_per_mol_of_atoms": 0.24, "density_g_per_cm3": 5.21, "volume_Å3_per_atom": 24.58, "magnetic_order": "none", "dimensions_of_bonding": 3, "is_polar": false, "nearest_neighbours_Å": {"As–As": 2.47, "Zn–As": 2.56, "Sr–As": 3.07}, "neighbours": {"Sr1": "6 As (2 at 3.07 and 4 at 3.10 Å) [SrAs₆ octahedron]", "Sr2": "7 As at 3.18 to 3.32 Å [1 more As at 3.92 Å]", "Zn": "4 As (2 at 2.56, 1 at 2.57 and 1 at 2.60 Å) [ZnAs₄ tetrahedron, angles 103 to 114°]", "As1": "3 Zn (2 at 2.56 and 1 at 2.57 Å) and 4 Sr (1 at 3.07, 2 at 3.18 and 1 at 3.27 Å)", "As2": "1 As at 2.47 Å, 1 Zn at 2.60 Å (As–As–Zn 117°) and 6 Sr (2 at 3.10, 2 at 3.23 and 2 at 3.32 Å)"}, "shortest_distances_of_other_pairs_Å": {"Zn–Zn": 3.21, "Sr–Zn": 3.33, "Sr–Sr": 3.78}, "lowest_mixture_of_other_formulas": [{"formula": "Sr2Zn2As3", "space_group": "C2/m", "share_of_atoms": 0.622, "formation_energy_eV_per_atom": -0.958, "structure_is_from": "the Materials Project"}, {"formula": "Sr2ZnAs2", "space_group": "Ibam", "share_of_atoms": 0.222, "formation_energy_eV_per_atom": -1.158, "structure_is_by_analogy": true}, {"formula": "Sr3As4", "space_group": "Fdd2", "share_of_atoms": 0.156, "formation_energy_eV_per_atom": -1.163, "structure_is_from": "the Materials Project"}], "energy_above_that_mixture_meV_per_atom": -1}, "structure": {"cell": {"a": 16.078, "b": 4.302, "c": 6.931, "beta": 112.67}, "sites": [["Sr", "2a", 0, 0, 0], ["Sr", "4i", 0.1424, 0, 0.5801], ["Zn", "4i", 0.3283, 0, 0.0314], ["As", "4i", 0.2066, 0, 0.1868], ["As", "4i", 0.4915, 0, 0.3148]], "relaxed_in": "r²SCAN+rVV10", "before_relaxation": {"source": "a calculated one, made by putting other elements into a structure from the Materials Project or the Crystallography Open Database and relaxing it with the learned potential PET-OMat", "space_group": "C2/m", "cell": {"a": 16.281, "b": 4.358, "c": 7.006, "beta": 112.84}, "sites": [["Sr", "2a", 0, 0, 0], ["Sr", "4i", 0.1419, 0, 0.5833], ["Zn", "4i", 0.3288, 0, 0.0313], ["As", "4i", 0.2066, 0, 0.1876], ["As", "4i", 0.4927, 0, 0.3146]]}}, "notes_on_the_results": {"notes": ["The states at the Fermi level are averaged over about 0.1 eV. Its bands overlap so little that this average may be what gives it most of them, so they and the Sommerfeld coefficient are only rough.", "Through its 6 As, Sr1 shares faces with 2 Sr, edges with 4 Sr and 4 Zn, and corners with 12 Sr (Sr–As–Sr 129 to 144°) and 2 Zn. Through its 7 As, Sr2 shares faces with 4 Sr, edges with 5 Sr and 3 Zn, and corners with 6 Sr and 7 Zn. Through its 4 As, Zn shares edges with 5 Sr and 2 Zn, and corners with 8 Sr and 2 Zn (Zn–As–Zn 114°).", "The formation energy is relative to fcc Sr (ferromagnetic in r²SCAN+rVV10, unlike the real metal; the moments lower that metal by about 8 meV per Sr atom), hcp Zn and grey As.", "The relaxed crystal is itself among the listed phases, one built by analogy with a form of Ba₃Zn₂As₄.", "No moments survive from a start with parallel spins.", "It has no gap, as the valence and conduction bands overlap, by at least 0.17 eV.", "Its bands, in r²SCAN+rVV10, touch or overlap only slightly, and that functional can close a real gap."]}, "run_times": {"relaxation_and_ground_state": ["r²SCAN+rVV10 single point, 4 runs (9 atoms): from 9 s (60 k-points, light settings) to 24 s (192 k-points) on 4 vCPUs (AMD EPYC), summing to 60 s.", "r²SCAN+rVV10 single point, 2 runs (9 atoms): 7 s (200 k-points) and 11 s (432 k-points) on 16 vCPUs (AMD EPYC).", "r²SCAN+rVV10 relaxation (9 atoms, 96 k-points, 6 steps): 7 s on 16 vCPUs (AMD EPYC).", "r²SCAN+rVV10 single point with band energies, 3 runs (9 atoms, 243 k-points): from 8 s (bands at 37 k-points) to 12 s (bands at 282 k-points) on 16 vCPUs (AMD EPYC), summing to 28 s.", "Together these used 18 vCPU-minutes."]}}